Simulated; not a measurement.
{"formula": "YRh3In2", "space_group": "P-3m1", "property": "plasma frequency and Fermi velocity", "method": {"name": "r²SCAN", "program": "The DFT code and BoltzTraP2 26.3.1", "known_error": "In our tests on 28 metals, its plasma frequencies missed the measured ones by 13% in the median and were mostly too high, most of all in the magnets Fe and FeSn, at 1.7 and 2.6 times the measured."}, "notes": ["BoltzTraP2 interpolated the bands from 846 irreducible k-points. The sums over the Fermi surface are at 300 K, without spin–orbit coupling. The plasma frequency is Drude's, unscreened. All electrons are taken to have one mean free path λ, which isn't calculated. Correlations that make electrons heavier are left out."], "values": {"plasma_frequency_eV": 2.89, "rms_fermi_velocity_1e5_m_per_s": 4.64, "resistivity_times_mean_free_path_1e-16_ohm_m2": 30.0, "lowest_plasma_frequency_eV": 2.11, "highest_plasma_frequency_eV": 3.21, "resistivity_times_mean_free_path_along_best_axis_1e-16_ohm_m2": 24.7, "resistivity_times_mean_free_path_along_worst_axis_1e-16_ohm_m2": 52.7}, "structure": {"cell": {"a": 4.618, "c": 11.343}, "sites": [["Y", "2d", "1/3", "2/3", 0.1697], ["Rh", "2c", 0, 0, 0.2607], ["Rh", "2d", "1/3", "2/3", 0.4233], ["Rh", "2d", "1/3", "2/3", 0.9165], ["In", "1a", 0, 0, 0], ["In", "1b", 0, 0, 0.5], ["In", "2d", "1/3", "2/3", 0.6658]], "relaxed_in": "r²SCAN", "starting_structure": "a calculated one from the Alexandria database"}, "ground_state": {"method": "r²SCAN", "program": "dft", "energy_above_hull_meV_per_atom": 11, "magnetic_order": "none"}, "notes_on_the_results": {"notes": ["The plasma frequency is 3.21 eV in the ab plane and 2.11 along c, with a root mean square of 2.89. On their own k-mesh, these sums have 0.26 states per eV and atom at the Fermi level.", "The resistivity times λ is 24.7 × 10⁻¹⁶ Ω m² in the ab plane and 52.7 along c, with a harmonic mean of 30.0."]}, "run_times": {"this_property": ["r²SCAN single point with band energies (12 atoms, 243 k-points, bands at 50 k-points): 20 s on 4 vCPUs (AMD EPYC).", "r²SCAN single point with band energies, 6 runs (12 atoms, 243 k-points): from 11 s (bands at 119 k-points) to 26 s (bands at 846 k-points) on 16 vCPUs (AMD EPYC), summing to 1.9 min.", "BoltzTraP2, band interpolation and Boltzmann transport, 4 runs (12 atoms, 5 bands): from 4 s (50 irreducible k-points) to 8 s (846 irreducible k-points) on 4 vCPUs (AMD EPYC), summing to 21 s.", "Together these used 33 vCPU-minutes."]}}